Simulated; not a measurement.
{"formula": "Ni5RuZn6", "space_group": "Cmmm", "property": "orbital make-up of the electronic states", "method": {"name": "r²SCAN, with Löwdin's projections of the states", "program": "our DFT code", "known_error": "In our tests on 61 crystals, our DFT code and VASP agreed within 0.05 eV on a centre and 1 point on a share nine times in ten, but another choice of orbitals often changes a share by 10 to 60% of itself, and typically moves a centre by 0.1 eV, or by 0.3 for an early metal's d and 0.7 for a metal's p."}, "notes": ["Our DFT code projects the states on free atoms' orbitals, made orthogonal by Löwdin's method, and our own script averages over energy, so counts and shares are approximate.", "A shell's centre is the mean energy of the middle 80% of its filled states, over all its element's atoms, and its marks are the means around their 10% and 90% points. Its count includes its share of the bonds, so a formally empty shell has one too.", "In our tests against measurement (in arXiv:1505.05245 and arXiv:2007.11150), r²SCAN put the d states of Zn and Cd 1.6 to 3.2 eV too high.", "Energies are from the Fermi level, and states are counted down to −12 eV, or −17 for Zn 3d. A shell may have gaps between its marks, so its centre is a mean and needn't be a level. Weight in a distant band can pull a mark far out, and the centre too.", "Densities of states are of both spins, and are converged to about 5%, except beside narrow peaks and in dips. Those at the Fermi level are averaged over about 0.1 eV, so beside a steep edge they take in its tail.", "The rest of the states lies in shells that aren't named, such as most elements' outer s, or in no orbital, as between the atoms. Most metals' empty p shells aren't projected on, so their neighbours' counts and shares take in part of that weight."], "structure": {"cell": {"a": 4.037, "b": 12.096, "c": 5.836}, "sites": [["Ni", "2a", 0, 0, 0], ["Ni", "4i", 0, 0.3327, 0], ["Ni", "4j", 0, 0.3329, 0.5], ["Ru", "2d", 0, 0, 0.5], ["Zn", "4l", 0, 0.5, 0.2413], ["Zn", "8n", 0, 0.1694, 0.2468]], "relaxed_in": "r²SCAN", "starting_structure": "a calculated one from the Alexandria database"}, "values": {"filled_shells": {"Ni 3d": {"electrons_per_atom": 9.1, "centre_eV": -1.73, "lower_mark_eV": -3.3, "upper_mark_eV": -0.8}, "Ru 4d": {"electrons_per_atom": 8.0, "centre_eV": -2.07, "lower_mark_eV": -5.4, "upper_mark_eV": -0.5}, "Zn 3d": {"electrons_per_atom": 10.0, "centre_eV": -7.31, "lower_mark_eV": -7.8, "upper_mark_eV": -6.6}}, "states_at_the_fermi_level_per_eV_per_atom": 0.32, "mean_states_per_eV_per_atom_in_ranges_from_the_fermi_level": {"−1.5 to 0 eV": 1.36, "−0.3 to 0 eV": 0.31, "0 to 0.3 eV": 0.35, "0 to 1.5 eV": 0.37}, "shares_at_the_fermi_level_percent": {"Ni 3d": 47, "Ru 4d": 18, "Zn 3d": 2, "the rest": 32}, "states_at_the_fermi_level_per_eV_per_atom_of_its_element": {"Ni 3d": 0.36, "Ru 4d": 0.7, "Zn 3d": 0.013}}, "ground_state": {"method": "r²SCAN", "program": "our DFT code", "energy_above_hull_meV_per_atom": 23, "magnetic_order": "none"}, "notes_on_the_results": {"notes": ["Within 1.5 eV of the Fermi level the density of states, per eV and atom and averaged over about 0.1 eV, is highest (2.67) at −1.15 eV. It stays above half of that from −1.83 to −0.63 eV, which reaches beyond those 1.5 eV. Within 1.5 eV of the Fermi level it is lowest (0.29) at −0.25 eV."]}, "run_times": {"this_property": ["Our DFT code, r²SCAN single point with density of states (12 atoms, 486 k-points, 3,179-point k-mesh for the density of states): 48 s on 16 vCPUs (AMD EPYC)."]}}